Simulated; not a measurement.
{"material": "amorphous SiO₂/largely crystalline HfO₂ with an oxide layer of 75% B and 25% Ti", "family": "dipole layers between amorphous silica and largely crystalline hafnia", "design": {"dopant": "B", "codopant": "Ti", "share": 25}, "added_cations_1e14_per_cm2": {"B": 5.44, "Ti": 1.81}, "method": "Learned potentials made this structure. NEP89 quenched the two films, and PET-MAD relaxed them, and then, with every mass set to 25 u, melted the middle of the stack at 5000 K, held it at 3200 K for 4.5 ps, cooled it to 1400 K in 9 ps and then to 100 K, and relaxed it. r²SCAN at 500 eV (PAW, Γ point, dipole correction) then relaxed it for up to 12 steps, towards 0.12 eV/Å. Atoms tagged 0 stayed where the potentials put them, and those tagged 2 moved as one body. The undoped stacks' and crystalline oxides' values were calculated beforehand in the DFT code, with the same PAW files. A threshold shift is the vacuum step of a blank, which is the same stack with a layer of HfO₂, less this stack's.", "check_against_measurements": "This method missed its check: for six elements, differences between mean shifts were 0.32 V off, where 0.25 was allowed and predicting no change gives 0.44. That supports a large change's direction, and not its size. The other quantities are unchecked. No measured shift was compared for B. Measured with Ti alone, in other stacks: about +0.25 V for 1 nm of its oxide (Maeng et al., Applied Physics Letters 96, 082905, 2010).", "limits": "There is no silicon channel, gate metal or fixed charge, and the layer was put at the interface by hand. The potentials have no explicit long-range electrostatics. PET-MAD's energies favour large dipoles more than r²SCAN's do, so it probably exaggerates differences between layers. The slab's free faces can set its gap. The melt's height is fixed by an assumed volume for each oxide, which the added thickness mostly repeats.", "note": "This is one small glass. Its step scatters from glass to glass by 0.6 to 1.2 V, depending on the layer, so only the mean of many is a prediction. A state's shares are as the DFT code divides it among the atoms, and another division would give other shares.", "zero_of_the_shifts": "The blank only adds HfO₂ to HfO₂, which should shift nothing, yet its vacuum step lies 0.26 ± 0.05 V from that of the stack with no layer, for an unknown cause. So the zero of these shifts is unsure by about that much, and those from the blank were mostly more negative than the measured ones. This layer's mean shift is negative from the blank and positive from the stack with no layer, so the calculation doesn't show which way it moves a threshold.", "threshold_shift_of_all_cells_V": {"mean": -0.088, "standard_error": 0.072, "cells": 128, "mean_from_the_stack_with_no_layer": 0.177}, "r2SCAN": {"vacuum_step_hafnia_less_silica_eV": -0.313, "slab_gap_eV": 3.036, "highest_filled_state_shares": {"O": 0.95, "Si": 0.05, "Hf": 0.0, "B": 0.0, "Ti": 0.0}, "lowest_empty_state_shares": {"O": 0.2, "Si": 0.0, "Hf": 0.06, "B": 0.01, "Ti": 0.74}, "threshold_shift_V": -1.509, "largest_force_left_eV_per_angstrom": 0.089, "dopants": {"B": {"effective_coordination_number": 2.96, "oxygen_bond_angstrom": 1.371, "share_of_its_oxygens_on_Si": 0.5, "share_of_its_oxygens_on_Hf": 0.56}, "Ti": {"effective_coordination_number": 4.01, "oxygen_bond_angstrom": 1.864, "share_of_its_oxygens_on_Si": 0.0, "share_of_its_oxygens_on_Hf": 1.0}}, "Si_O_Si_bridges": 42, "oxygens_on_one_Si": 12, "O_O_bonds": 0}, "structure_from_the_learned_potentials": {"cell_angstrom": [10.5, 10.5, 29.0], "elements": "O O Si O O O O O O Si Si Si Si O O Si O Si O O O Si Si O O Si O O Si O O O O Si O Si Si O O Si O O O O O O O O Si O O O Si O O O O Si Si Si Si O Si Si O O O O O Si O O Hf O O Hf O Hf Hf O O O Hf Hf O O Hf O Hf O Hf O O O Hf O Hf O O O O O Hf O O O O O O O O O O O O O O O O Hf O O Hf Hf O O O Hf O O Hf Hf O O O Hf O O Hf Hf O Hf Hf Hf O O B B O O O B O B B O B Ti O O Ti O O O O", "tags": "110010010100100011101110111010101001111001101001011001010110000100111010212121212121211122222212111112212222111211112111111211222211222212212122111111111111111111111", "positions_angstrom": [[0.87, 4.011, 12.676], [4.258, 8.586, 10.031], [0.344, 5.976, 6.375], [9.718, 9.804, 5.563], [2.972, 1.969, 8.425], [4.152, 6.838, 8.062], [7.251, 0.693, 5.448], [9.985, 4.334, 10.452], [0.529, 8.757, 7.682], [6.897, 10.072, 11.561], [0.458, 9.596, 9.054], [3.5, 6.407, 6.634], [7.25, 5.62, 13.227], [6.832, 5.11, 6.925], [0.654, 3.058, 8.106], [5.507, 4.121, 6.793], [6.94, 10.308, 9.933], [10.354, 8.197, 11.554], [7.969, 5.61, 9.313], [6.113, 8.684, 8.067], [4.748, 1.962, 10.399], [4.406, 2.369, 8.949], [8.86, 5.485, 10.683], [4.323, 5.068, 6.178], [1.447, 8.272, 11.816], [2.875, 8.929, 11.063], [10.11, 4.375, 16.566], [5.189, 3.599, 8.301], [1.394, 1.977, 9.0], [5.562, 2.706, 5.921], [7.758, 5.044, 11.795], [8.28, 10.356, 7.651], [10.383, 0.683, 13.743], [6.818, 10.139, 8.334], [4.544, 0.043, 5.531], [4.317, 1.107, 11.806], [0.782, 5.424, 16.183], [6.547, 8.572, 12.071], [9.922, 9.197, 10.257], [5.759, 1.071, 6.084], [3.595, 9.379, 7.682], [5.823, 6.398, 13.122], [8.235, 0.121, 12.238], [9.48, 6.137, 7.304], [4.135, 2.243, 12.91], [8.721, 3.647, 7.655], [3.735, 7.748, 5.672], [1.925, 9.293, 9.701], [0.486, 8.895, 6.048], [1.396, 2.499, 10.524], [9.714, 6.788, 11.033], [1.92, 6.02, 6.852], [4.563, 8.34, 8.486], [9.581, 2.237, 11.828], [1.916, 9.595, 5.603], [5.717, 0.45, 12.188], [0.292, 7.362, 5.478], [5.275, 7.938, 12.929], [9.085, 1.249, 13.007], [8.717, 0.44, 6.179], [3.476, 9.358, 6.053], [0.119, 4.393, 5.896], [10.071, 3.192, 6.89], [0.226, 3.264, 11.401], [9.642, 1.796, 6.178], [0.574, 0.648, 8.678], [3.817, 8.136, 12.317], [3.156, 0.053, 11.532], [7.026, 4.314, 14.237], [8.234, 5.179, 7.792], [0.032, 1.616, 16.287], [5.866, 0.78, 7.681], [6.632, 5.888, 22.026], [8.069, 2.112, 13.989], [4.883, 7.002, 21.735], [6.695, 8.479, 16.291], [6.631, 4.516, 23.498], [4.926, 4.676, 19.369], [1.385, 3.225, 23.126], [7.762, 8.201, 18.148], [3.134, 4.516, 23.497], [6.624, 0.08, 19.876], [8.384, 8.475, 23.122], [3.917, 2.533, 14.842], [1.386, 9.73, 21.539], [1.274, 0.298, 18.035], [8.463, 6.542, 19.199], [0.896, 2.829, 18.706], [3.132, 5.888, 22.023], [3.133, 9.766, 23.498], [10.133, 0.642, 22.022], [10.133, 4.518, 23.499], [3.134, 2.075, 23.552], [6.634, 7.325, 23.551], [1.165, 9.351, 19.425], [1.385, 4.48, 21.542], [1.258, 0.496, 15.141], [10.223, 5.62, 19.812], [0.251, 6.935, 15.945], [2.975, 1.636, 16.347], [4.565, 5.738, 17.706], [8.382, 4.48, 21.543], [8.384, 3.224, 23.125], [1.297, 8.082, 17.731], [10.133, 2.077, 23.55], [3.132, 7.324, 23.548], [4.883, 1.753, 21.735], [10.133, 7.328, 23.55], [3.315, 3.408, 19.268], [1.924, 2.614, 14.297], [9.858, 8.285, 19.606], [8.382, 9.73, 21.538], [8.452, 0.562, 17.896], [10.107, 0.405, 19.878], [3.311, 8.05, 15.91], [3.053, 0.472, 19.936], [8.383, 7.004, 21.734], [3.064, 8.53, 19.442], [5.893, 3.611, 17.916], [6.675, 1.58, 17.374], [4.832, 1.078, 18.239], [5.106, 8.631, 14.473], [2.776, 1.714, 18.331], [6.633, 0.639, 22.025], [1.383, 4.873, 14.796], [3.145, 5.832, 19.87], [10.132, 9.768, 23.491], [1.384, 8.475, 23.122], [4.883, 9.726, 21.541], [1.385, 1.756, 21.735], [8.446, 9.761, 19.41], [1.498, 4.647, 19.362], [4.884, 4.478, 21.54], [6.634, 2.075, 23.551], [6.634, 9.766, 23.497], [4.884, 8.472, 23.124], [8.292, 5.33, 17.691], [8.383, 1.756, 21.734], [3.133, 0.639, 22.026], [3.317, 7.363, 17.772], [1.383, 7.005, 21.733], [4.744, 9.864, 19.37], [10.132, 5.89, 22.026], [4.884, 3.224, 23.124], [6.316, 6.468, 15.991], [1.82, 5.475, 17.466], [7.163, 2.96, 14.509], [8.736, 7.887, 13.89], [4.257, 4.376, 15.329], [8.117, 8.562, 14.902], [6.648, 5.876, 19.9], [3.77, 8.958, 14.986], [8.449, 6.53, 13.769], [1.366, 3.808, 13.935], [0.711, 8.129, 16.458], [5.058, 8.524, 17.897], [8.978, 4.218, 17.312], [10.109, 1.588, 17.944], [0.58, 9.272, 15.791], [8.586, 2.952, 17.658], [5.648, 4.888, 16.373], [6.402, 10.444, 16.381], [3.112, 10.092, 14.653], [9.6, 8.462, 12.983], [6.242, 2.555, 15.506]]}, "structure_after_r2SCAN": {"cell_angstrom": [10.5, 10.5, 29.0], "elements": "O O Si O O O O O O Si Si Si Si O O Si O Si O O O Si Si O O Si O O Si O O O O Si O Si Si O O Si O O O O O O O O Si O O O Si O O O O Si Si Si Si O Si Si O O O O O Si O O Hf O O Hf O Hf Hf O O O Hf Hf O O Hf O Hf O Hf O O O Hf O Hf O O O O O Hf O O O O O O O O O O O O O O O O Hf O O Hf Hf O O O Hf O O Hf Hf O O O Hf O O Hf Hf O Hf Hf Hf O O B B O O O B O B B O B Ti O O Ti O O O O", "tags": "110010010100100011101110111010101001111001101001011001010110000100111010212121212121211122222212111112212222111211112111111211222211222212212122111111111111111111111", "positions_angstrom": [[0.627, 4.05, 12.565], [4.263, 8.606, 10.018], [0.344, 5.976, 6.375], [9.718, 9.804, 5.563], [2.99, 1.947, 8.385], [4.152, 6.838, 8.062], [7.251, 0.693, 5.448], [9.962, 4.358, 10.274], [0.529, 8.757, 7.682], [6.898, 10.054, 11.533], [0.458, 9.596, 9.054], [3.5, 6.407, 6.634], [7.293, 5.67, 13.174], [6.832, 5.11, 6.925], [0.654, 3.058, 8.106], [5.507, 4.121, 6.793], [6.95, 10.325, 9.916], [10.369, 8.195, 11.51], [7.93, 5.658, 9.289], [6.113, 8.684, 8.067], [4.831, 1.803, 10.278], [4.457, 2.29, 8.868], [8.871, 5.506, 10.62], [4.323, 5.068, 6.178], [1.46, 8.251, 11.767], [2.871, 8.926, 11.037], [10.089, 4.545, 16.261], [5.189, 3.599, 8.301], [1.419, 1.971, 8.972], [5.562, 2.706, 5.921], [7.82, 5.053, 11.768], [8.28, 10.356, 7.651], [10.467, 0.812, 13.483], [6.818, 10.139, 8.334], [4.544, 0.043, 5.531], [4.338, 1.071, 11.713], [0.774, 5.577, 15.888], [6.574, 8.53, 11.967], [9.914, 9.203, 10.235], [5.759, 1.071, 6.084], [3.595, 9.379, 7.682], [5.842, 6.391, 13.016], [8.215, 0.116, 12.218], [9.48, 6.137, 7.304], [4.2, 2.311, 12.696], [8.721, 3.647, 7.655], [3.735, 7.748, 5.672], [1.926, 9.278, 9.671], [0.486, 8.895, 6.048], [1.409, 2.529, 10.483], [9.743, 6.792, 10.97], [1.92, 6.02, 6.852], [4.563, 8.34, 8.486], [9.482, 2.212, 11.544], [1.916, 9.595, 5.603], [5.682, 0.36, 12.184], [0.292, 7.362, 5.478], [5.295, 7.928, 12.833], [9.101, 1.303, 12.832], [8.717, 0.44, 6.179], [3.476, 9.358, 6.053], [0.119, 4.393, 5.896], [10.071, 3.192, 6.89], [0.147, 3.269, 11.246], [9.642, 1.796, 6.178], [0.574, 0.648, 8.678], [3.819, 8.112, 12.266], [3.134, 0.052, 11.488], [7.092, 4.383, 14.206], [8.234, 5.179, 7.792], [0.036, 1.827, 15.954], [5.866, 0.78, 7.681], [6.612, 6.027, 21.705], [8.148, 2.224, 13.82], [4.863, 7.14, 21.414], [6.648, 8.598, 16.094], [6.611, 4.654, 23.177], [4.914, 4.81, 19.061], [1.365, 3.363, 22.805], [7.71, 8.335, 17.929], [3.114, 4.654, 23.176], [6.612, 0.276, 19.523], [8.364, 8.614, 22.801], [3.966, 2.658, 14.607], [1.366, 9.869, 21.218], [1.26, 0.454, 17.672], [8.447, 6.68, 18.928], [0.873, 2.985, 18.391], [3.112, 6.027, 21.703], [3.113, 9.904, 23.177], [10.113, 0.78, 21.701], [10.113, 4.657, 23.178], [3.114, 2.213, 23.232], [6.614, 7.463, 23.23], [1.149, 9.52, 19.102], [1.365, 4.618, 21.221], [1.303, 0.626, 14.93], [10.212, 5.766, 19.509], [0.253, 7.086, 15.631], [2.961, 1.794, 16.078], [4.559, 5.859, 17.408], [8.362, 4.618, 21.222], [8.364, 3.363, 22.805], [1.267, 8.238, 17.439], [10.113, 2.215, 23.229], [3.112, 7.463, 23.228], [4.863, 1.892, 21.415], [10.113, 7.466, 23.229], [3.287, 3.564, 18.974], [1.998, 2.755, 14.006], [9.857, 8.446, 19.303], [8.362, 9.868, 21.217], [8.483, 0.695, 17.574], [10.109, 0.561, 19.561], [3.258, 8.078, 15.648], [2.999, 0.602, 19.622], [8.363, 7.143, 21.414], [3.033, 8.686, 19.154], [5.894, 3.735, 17.647], [6.662, 1.684, 17.159], [4.775, 1.22, 17.96], [5.133, 8.692, 14.336], [2.755, 1.869, 18.051], [6.613, 0.778, 21.705], [1.427, 4.996, 14.547], [3.122, 5.999, 19.538], [10.112, 9.906, 23.171], [1.364, 8.614, 22.801], [4.863, 9.865, 21.22], [1.365, 1.895, 21.414], [8.441, 9.912, 19.102], [1.475, 4.783, 19.064], [4.864, 4.616, 21.219], [6.614, 2.213, 23.231], [6.614, 9.904, 23.176], [4.864, 8.611, 22.804], [8.281, 5.481, 17.414], [8.363, 1.894, 21.414], [3.113, 0.778, 21.705], [3.264, 7.451, 17.54], [1.363, 7.143, 21.413], [4.715, 10.0, 19.057], [10.112, 6.029, 21.705], [4.864, 3.362, 22.803], [6.358, 6.586, 15.754], [1.799, 5.629, 17.18], [7.197, 3.002, 14.354], [8.763, 7.952, 13.821], [4.315, 4.501, 15.038], [8.135, 8.666, 14.788], [6.616, 6.012, 19.594], [3.759, 9.017, 14.791], [8.47, 6.597, 13.716], [1.338, 3.909, 13.72], [0.702, 8.275, 16.161], [5.012, 8.617, 17.629], [8.96, 4.375, 17.007], [10.102, 1.748, 17.606], [0.549, 9.421, 15.5], [8.564, 3.104, 17.336], [5.672, 5.023, 16.112], [6.358, 10.548, 16.211], [3.158, 10.184, 14.477], [9.63, 8.502, 12.915], [6.216, 2.53, 15.238]]}, "run_times": ["melt and quench of 2 cells with the learned potential PET-MAD, 64 runs (165 atoms): 2,406 to 5,073 s each on 4 vCPUs (AMD EPYC, Intel Xeon).", "r²SCAN relaxation, 128 runs (165 atoms): 118 to 1,093 s each on 16 vCPUs (AMD EPYC, Intel Xeon).", "HSE06 single point, 4 runs (165 atoms): 463 to 652 s each on 16 vCPUs (AMD EPYC, Intel Xeon)."]}